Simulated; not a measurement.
{"formula": "TlPbI3", "space_group": "Cmcm", "property": "dielectric response", "method": {"name": "r²SCAN perturbation theory for the field, and r²SCAN+rVV10 finite displacements for the vibrations, at 0 K", "program": "dft", "known_error": "In our tests of r²SCAN on salts of Pb or Bi, without spin–orbit coupling, the static permittivity was typically 17% from the measured one and up to 68% (12 crystals), and no electronic permittivity under 10 was compared with a measurement."}, "notes": ["The indices and the reflectance, at normal incidence, hold well below the gap and above the vibrations, and the polarisability is by Clausius and Mossotti's relation. A single permittivity is a mean over directions, and the single index and the reflectance follow from the mean electronic permittivity. The principal indices are listed lowest first, and the birefringence is their spread.", "Tensors have x along a and y in the plane of a and b, and a Born tensor is that of the atom at its site's listed position, with a row for each direction of the field. An element's sites are numbered in the structure's order.", "The listed frequencies are harmonic, at Γ and transverse, with each degenerate set given once. Stability away from Γ wasn't calculated.", "The remaining notes are on the crystal's structure and ground state.", "Without spin–orbit coupling, the gap in r²SCAN+rVV10 of a halide of Tl or Pb is typically about 10% too narrow.", "With spin–orbit coupling a gap in r²SCAN+rVV10 is usually too narrow, so it needn't be nearer the real one than the gap without."], "caution": "Some of these results are doubtful; see the notes after them.", "structure": {"cell": {"a": 4.617, "b": 14.915, "c": 11.796}, "sites": [["Tl", "4c", 0, 0.2473, 0.25], ["Pb", "4a", 0, 0, 0], ["I", "4c", 0, 0.919, 0.25], ["I", "8f", 0, 0.356, 0.5583]], "relaxed_in": "r²SCAN+rVV10", "starting_structure": "a measured one from the Crystallography Open Database"}, "values": {"static_permittivity": 20.5, "electronic_permittivity": 6.15, "ionic_permittivity": 14.4, "refractive_index": 2.48, "principal_refractive_indices": [2.425, 2.453, 2.56], "birefringence": 0.135, "reflectance_below_the_gap": 0.181, "electronic_polarisability_Å3_per_formula_unit": 30.6, "static_permittivity_tensor": [[26.2, 0, 0], [0, 16.5, 0], [0, 0, 18.9]], "electronic_permittivity_tensor": [[6.55, 0, 0], [0, 5.88, 0], [0, 0, 6.02]], "born_charges_e": [{"site": "Tl", "mean": 2.13, "tensor": [[2.32, 0, 0], [0, 2.2, 0], [0, 0, 1.86]]}, {"site": "Pb", "mean": 3.83, "tensor": [[4.33, 0, 0], [0, 3.27, -0.58], [0, -0.56, 3.89]]}, {"site": "I1", "mean": -2.03, "tensor": [[-1.08, 0, 0], [0, -1.72, 0], [0, 0, -3.28]]}, {"site": "I2", "mean": -1.97, "tensor": [[-2.79, 0, 0], [0, -1.88, 0.58], [0, 0.65, -1.23]]}], "infrared_active_frequencies_cm-1": [14, 31, 31, 32, 46, 48, 49, 59, 60, 79, 87, 88, 99], "permittivity_that_each_adds": [0.26, 0.0, 1.36, 0.05, 2.17, 0.04, 2.79, 1.27, 3.71, 1.65, 0.51, 0.22, 0.34], "other_optical_frequencies_cm-1": [26, 26, 30, 33, 49, 51, 52, 60, 69, 85, 86, 90, 95, 110], "highest_polar_longitudinal_frequency_cm-1": 118}, "measured": ["Measured: static permittivity 35 (CaIrO3 type, single crystal)."], "ground_state": {"method": "r²SCAN+rVV10", "program": "dft", "energy_above_hull_meV_per_atom": 0, "magnetic_order": "none"}, "notes_on_the_results": {"notes": ["Of the 14.4 that the ions add to the mean permittivity, 3.71 comes from the vibration at 60 cm⁻¹ (kinetic energy 68% I and 32% Pb), 2.79 from that at 49 cm⁻¹ (60% I and 36% Tl) and 2.17 from that at 46 cm⁻¹ (54% I, 25% Tl and 21% Pb). The lowest vibration that adds 0.1 or more is at 14 cm⁻¹ (53% I, 29% Pb and 18% Tl), and adds 0.26. The polar vibrations' mean frequency, weighted by what each adds and taken over inverse squares, is 46 cm⁻¹.", "The lowest optical vibration's kinetic energy is 53% I, 29% Pb and 18% Tl, and the highest one's 99% I.", "The lowest frequency is too near zero to tell whether the crystal would distort, since for such a vibration a real one under 20 cm⁻¹ can't be told from an imaginary one.", "The structure's symmetry forbids piezoelectricity.", "The remaining notes are on the crystal's structure and ground state.", "An estimate puts this formula's other structure higher. It rests on a stored DFT result in the DFT code's r²SCAN, shifted by a fit to the scale of the DFT code's r²SCAN+rVV10. Only the shift depends on a structure that a learned potential relaxed."]}, "run_times": {"this_property": ["r²SCAN+rVV10 finite-difference Γ-point phonons with their ground state (10 atoms, 48 k-points): 51 s on 16 vCPUs (AMD EPYC).", "r²SCAN DFPT permittivity and Born charges with their ground state (10 atoms, 48 k-points, further k-points of its own for the field's response): 78 s on 16 vCPUs (AMD EPYC).", "Together these used 34 vCPU-minutes."]}}